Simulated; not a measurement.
{"formula": "ScHfNi10", "space_group": "Pmmm", "property": "orbital make-up of the electronic states", "method": {"name": "r²SCAN, with Löwdin's projections of the states", "program": "our DFT code", "known_error": "In our tests on 61 crystals, our DFT code and VASP agreed within 0.05 eV on a centre and 1 point on a share nine times in ten, but another choice of orbitals often changes a share by 10 to 60% of itself, and typically moves a centre by 0.1 eV, or by 0.3 for an early metal's d and 0.7 for a metal's p."}, "notes": ["Our DFT code projects the states on free atoms' orbitals, made orthogonal by Löwdin's method, and our own script averages over energy, so counts and shares are approximate.", "A shell's centre is the mean energy of the middle 80% of its filled states, over all its element's atoms, and its marks are the means around their 10% and 90% points. Its count includes its share of the bonds, so a formally empty shell has one too.", "Energies are from the Fermi level, and states are counted down to −12 eV, or −17 for Sc 3d and Hf 5d. A shell may have gaps between its marks, so its centre is a mean and needn't be a level. Weight in a distant band can pull a mark far out, and the centre too.", "Densities of states are of both spins, and are converged to about 5%, except beside narrow peaks and in dips. Those at the Fermi level are averaged over about 0.1 eV, so beside a steep edge they take in its tail.", "The rest of the states lies in shells that aren't named, such as most elements' outer s, or in no orbital, as between the atoms. Most metals' empty p shells aren't projected on, so their neighbours' counts and shares take in part of that weight.", "The d shell of Sc is wide enough to take in part of the neighbours' states, so its weight in the filled states and at the Fermi level can be too high.", "These states are calculated without spin–orbit coupling, which would split Hf 5d."], "caution": "The crystal's structure or ground state is in some doubt; see the notes after the results.", "values": {"filled_shells": {"Sc 3d": {"electrons_per_atom": 1.8, "centre_eV": -2.47, "lower_mark_eV": -4.8, "upper_mark_eV": -0.6}, "Hf 5d": {"electrons_per_atom": 3.0, "centre_eV": -3.03, "lower_mark_eV": -5.3, "upper_mark_eV": -0.8}, "Ni 3d": {"electrons_per_atom": 8.8, "centre_eV": -2.15, "lower_mark_eV": -4.0, "upper_mark_eV": -0.6}}, "states_at_the_fermi_level_per_eV_per_atom": 0.71, "mean_states_per_eV_per_atom_in_ranges_from_the_fermi_level": {"−1.5 to 0 eV": 1.93, "−0.3 to 0 eV": 0.78, "0 to 0.3 eV": 0.74, "0 to 1.5 eV": 0.69}, "shares_at_the_fermi_level_percent": {"Ni 3d": 78, "Hf 5d": 5, "Sc 3d": 4, "the rest": 13}, "states_at_the_fermi_level_per_eV_per_atom_of_its_element": {"Sc 3d": 0.31, "Hf 5d": 0.45, "Ni 3d": 0.66}}, "structure": {"cell": {"a": 3.913, "b": 4.691, "c": 8.122}, "sites": [["Sc", "1a", 0, 0, 0], ["Hf", "1g", 0, 0.5, 0.5], ["Ni", "1d", 0.5, 0, 0.5], ["Ni", "1f", 0.5, 0.5, 0], ["Ni", "2q", 0, 0, 0.3342], ["Ni", "2r", 0, 0.5, 0.1677], ["Ni", "4v", 0.5, 0.2525, 0.2529]], "relaxed_in": "r²SCAN", "starting_structure": "a calculated one from the Alexandria database"}, "ground_state": {"method": "r²SCAN", "program": "our DFT code", "energy_above_hull_meV_per_atom": 40, "magnetic_order": "ferromagnetic"}, "notes_on_the_results": {"notes": ["Within 1.5 eV of the Fermi level the density of states, per eV and atom and averaged over about 0.1 eV, is highest (2.85) at −1.05 eV. Within 1.5 eV of the Fermi level it is lowest (0.48) at +0.75 eV.", "The remaining notes are on the crystal's structure and ground state.", "DFT often gives a metal weak moments that the real one lacks, so this one's may not be real."]}, "run_times": {"this_property": ["Our DFT code, r²SCAN single point with density of states (12 atoms, 360 k-points, 1,904-point k-mesh for the density of states, spin-polarised): 68 s on 16 vCPUs (AMD EPYC)."]}}